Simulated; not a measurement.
{"formula": "AgScO2", "space_group": "R-3m", "property": "point defect", "of": {"defect": "Cl on O's site"}, "method": {"name": "r²SCAN supercell at one k-point, searched from several starting structures in PBEsol, relaxed in VASP, given its energies by single points in our DFT code, corrected for its size, and set against HSE06's band edges", "program": "VASP 6.6.1 for the supercells' structures, with our DFT code for their energies, our DFT code for the band edges and the permittivity, and pydefect 0.10.1 for the correction", "known_error": "Twenty donors' levels were 0.15 eV from measured ones on average, but the seven deeper than 0.1 eV were 0.4 off and the worst 1.4; formation energies were 0.5 eV off for Schottky and Frenkel pairs, nearly all in halides, and a like calculation of neutral oxygen vacancies was 0.8 eV off. All those tests but the oxygen vacancies' had VASP's energies for the supercells, and not our DFT code's. The cells weren't relaxed again in our DFT code, which would usually change the energies only slightly."}, "notes": ["Charges from +1 to −1 were calculated, in a supercell of 64 atoms whose images lie 9.7 Å apart. There, at one mean-value k-point, away from Γ, VASP relaxed twelve defect structures with PBEsol, and then, with r²SCAN, the best at each charge that the defect held. A relaxation stops, often at its first step in the second functional, once it is predicted to gain under 4 meV more in the first or 8 meV in the second, and that gain is counted. One that runs out of steps may have up to 50 meV left. The size correction (after Kumagai and Oba) uses a static permittivity of 8.4 to 14.1 by axis.", "The remaining notes are on the crystal's structure and ground state.", "r²SCAN puts Cu's and Ag's filled d levels too high, so such a compound's gap is typically 0.8 to 1.5 eV too narrow, and can close."], "caution": "Some of these results are doubtful; see the notes after them.", "values": {"host_band_gap_eV": 3.51, "stable_charges": [1, -1], "further_charges_may_be_stable": true, "transition_levels": [{"charges": "+1/-1", "above_valence_band_eV": 3.03, "below_conduction_band_eV": 0.48}], "formation_energy_with_fermi_level_at_valence_band_top_eV": {"+1": 1.11, "-1": 7.17}, "formation_energy_with_fermi_level_in_mid_gap_eV": 2.86, "growth_for_these_energies": {"chemical_potentials_from_elements_at_0_K_eV": {"Cl": -1.28, "O": -0.7}, "in_equilibrium_with": ["elemental Ag", "solid Sc₂O₃ from the Materials Project", "solid AgCl from the Materials Project"]}}, "structure": {"cell": {"a": 3.204, "c": 18.604}, "sites": [["Ag", "3a", 0, 0, 0], ["Sc", "3b", 0, 0, 0.5], ["O", "6c", 0, 0, 0.1116]], "relaxed_in": "r²SCAN", "starting_structure": "a calculated one from the Materials Project"}, "ground_state": {"method": "r²SCAN", "program": "our DFT code", "energy_above_hull_meV_per_atom": 0, "magnetic_order": "none"}, "notes_on_the_results": {"notes": ["Aligned by the mean electrostatic potential, HSE06's valence-band top lies 0.61 eV below r²SCAN's, and its conduction-band bottom 0.39 eV above r²SCAN's, whose gap is 2.51 eV with the supercell's settings. Unless it is said below, a deep level stays put while those edges move, so its depth changes by that edge's shift.", "The formation energies and levels are from single points in our DFT code with r²SCAN, at the same k-point, on the structures that VASP relaxed: the perfect cell's and the defect's at charges of +1, 0 and −1. The elements' energies are our DFT code's too, as the chemical potentials are. The structures, the spins, the orbitals that decide which states count and the trapped electron's binding are VASP's. So are r²SCAN's own gap and band edges above.", "The level (+1/−1) is where those two charges cross, but the charge 0 may be stable between them, since the search for a trapped electron found only one that has at most a quarter of its orbital on any one atom, and whose depth this method can't give. Such a carrier can still be a small polaron that one atom shares with its neighbours. By r²SCAN or r²SCAN+rVV10, with the self-interaction taken out, most that we examined had over two thirds of their orbital on seven atoms. The charge of −1 may not be stable at all, since the state at a charge of 0 may lie lower.", "At a charge of +1, it has 1 Ag at 2.34 Å and 3 Sc at 2.53 to 2.63 Å, where O had 1 Ag at 2.08 Å and 3 Sc at 2.11 Å, and lies 0.5 Å off the site, and one Ag atom has moved 1.1 Å off its site. At a charge of −1, it has 1 Ag at 2.46 Å and 3 Sc at 2.57 to 2.70 Å, where O had 1 Ag at 2.08 Å and 3 Sc at 2.11 Å, and lies 0.6 Å off the site, and one Ag atom has moved 1.5 Å off its site.", "By these energies the crystal can't form from O₂ at 1000 K and 1 bar (−1.10 eV for O), so the growth that needs the least of that gas is taken, whether or not it is the best.", "At a charge of −1 the extra electrons spread widely from each of the search's usual starting structures that settled in PBEsol, whose conduction band lies too low. So four distorted starting structures were relaxed again at a k-point where that band lies 0.36 eV higher. The lowest structure that kept those electrons localised was relaxed in r²SCAN at the usual k-point, and kept them there too.", "These further numbers aren't settled. A state at a charge of 0 isn't counted, since a carrier might trap itself more deeply. If it is counted, then by r²SCAN's own states, at +1, 0 and −1, the metastable (+1/0) lies 0.21 eV below the conduction-band bottom. A carrier in a wide orbital is counted from its band edge there, and moves with it from r²SCAN to HSE06. The energy of an electron in a wide orbital depends on the cell. At its one k-point, the perfect crystal's lowest empty level lies 0.29 eV above the conduction-band bottom. At a charge of 0 the search for a trapped electron found one that is bound by 0.66 eV, but only 24% of it lies on its leading atom. The distortion that traps the electron costs 0.48 eV, so that its light would peak at 2.37 eV.", "The supercell's shape and volume were held, and the strain around this Cl reaches its images, so the formation energies may be too high or too low.", "Only the nearest neighbours are listed, so longer bonds may be left out. HSE06 often makes so wide a gap too narrow, by a few tenths of an eV or, in the widest, by over 2 eV, so levels may lie further from one edge or both than is given, and one just inside the true gap may be missed. The edges' error also passes into the formation energies of charged states, and of those with a shallow or localised carrier."]}, "run_times": {"this_property": ["Our DFT code, r²SCAN single point, 5 runs: from 5 s (4 atoms, 196 k-points) to 76 s (64 atoms, 1 k-point, spin-polarised) on 4 vCPUs, summing to 2.9 min.", "Our DFT code, HSE06 single point with band energies, 2 runs (4 atoms, 196 k-points): 13 s (bands at 1 k-point) and 21 s (bands at 2 k-points) on 16 vCPUs (AMD EPYC).", "Our DFT code, r²SCAN single point with band energies (4 atoms, 432 k-points, bands at 4 k-points): 6 s on 4 vCPUs (AMD EPYC).", "Our DFT code, r²SCAN DFPT Γ-point phonons, permittivity and Born charges with their ground state (4 atoms, 196 k-points, further k-points of its own for the field's response): 20 s on 4 vCPUs (AMD EPYC).", "pydefect, finite-size charge corrections, 18 runs: 2 to 6 s each on 4 vCPUs, summing to 64 s.", "Its runs, timed or not, include those on the perfect crystal, and any on an element, but not those behind its hull of competing phases."]}}